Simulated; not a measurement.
{"formula": "Co(AsF6)2", "space_group": "P-1", "property": "electronic permittivity and Born charges", "method": {"name": "HSE06 perturbation theory, with the ions held, on the structure from r²SCAN+U+rVV10 (U = 2.3 eV on Co), in its magnetic order", "program": "dft", "known_error": "In our tests of HSE06 on 15 magnetic insulators, beside four in which it gave no value or didn't finish, the electronic permittivity was typically 6% from the measured one, and no crystal's mean error was much over 10%, except in two compounds of Eu, whose values were 20 and 51% too high, but no tested crystal was made of layers or chains."}, "notes": ["The indices and the reflectance, at normal incidence, hold well below the gap and above the vibrations, and the polarisability is by Clausius and Mossotti's relation. A single permittivity is a mean over directions, and the single index and the reflectance follow from the mean electronic permittivity. The principal indices are listed lowest first, and the birefringence is their spread.", "Tensors have x along a and y in the plane of a and b, and a Born tensor is that of the atom at its site's listed position, with a row for each direction of the field. An element's sites are numbered in the structure's order.", "The structure's stability wasn't tested in HSE06.", "The remaining notes are on the crystal's structure and ground state.", "In our tests on five chlorides and bromides, the gap in r²SCAN with a U was up to 1.5 eV too narrow. We have tested no fluoride, whose gap may be several eV too narrow.", "r²SCAN+U+rVV10 can choose the wrong magnetic order, or give one to a crystal that really has none."], "values": {"electronic_permittivity": 2.14, "refractive_index": 1.46, "principal_refractive_indices": [1.458, 1.465, 1.471], "birefringence": 0.013, "reflectance_below_the_gap": 0.036, "electronic_polarisability_Å3_per_formula_unit": 11.6, "electronic_permittivity_tensor": [[2.14, 0, 0], [0, 2.16, 0], [0, 0, 2.13]], "born_charges_e": [{"site": "Co", "mean": 2.36, "tensor": [[2.33, -0.07, -0.24], [0.07, 2.6, -0.08], [0.19, -0.06, 2.14]]}, {"site": "As", "mean": 4.12, "tensor": [[4.12, 0.06, 0.17], [-0.06, 4.1, 0.02], [-0.19, 0, 4.14]]}, {"site": "F1", "mean": -0.76, "tensor": [[-0.68, 0.06, -0.17], [0.07, -0.63, 0.1], [-0.19, 0.14, -0.97]]}, {"site": "F2", "mean": -1.01, "tensor": [[-0.69, 0.11, 0.09], [0.12, -1.41, -0.57], [0.09, -0.5, -0.93]]}, {"site": "F3", "mean": -1.02, "tensor": [[-1.29, -0.46, 0.42], [-0.44, -0.9, 0.29], [0.39, 0.26, -0.88]]}, {"site": "F4", "mean": -0.75, "tensor": [[-0.89, -0.2, -0.01], [-0.19, -0.75, 0], [0.05, 0.02, -0.61]]}, {"site": "F5", "mean": -1.0, "tensor": [[-1.06, 0.32, -0.44], [0.32, -0.86, 0.34], [-0.36, 0.29, -1.07]]}, {"site": "F6", "mean": -0.76, "tensor": [[-0.68, 0.15, 0.06], [0.15, -0.85, -0.13], [0.11, -0.19, -0.74]]}]}, "structure": {"cell": {"a": 4.825, "b": 5.192, "c": 8.333, "alpha": 74.59, "beta": 89.95, "gamma": 62.34}, "sites": [["Co", "1a", 0, 0, 0], ["As", "2i", 0.2591, 0.5064, 0.7382], ["F", "2i", 0.0196, 0.2719, 0.4316], ["F", "2i", 0.0031, 0.7215, 0.866], ["F", "2i", 0.0756, 0.2699, 0.7962], ["F", "2i", 0.4358, 0.7282, 0.7141], ["F", "2i", 0.4789, 0.7344, 0.0645], ["F", "2i", 0.4843, 0.7369, 0.3586]], "relaxed_in": "r²SCAN+U+rVV10 (U = 2.3 eV on Co)", "starting_structure": "a guess, made by putting other elements into another crystal's structure, and relaxing or resizing it with learned potentials"}, "ground_state": {"method": "r²SCAN+U+rVV10", "program": "dft", "energy_above_hull_meV_per_atom": 0, "magnetic_order": "antiferromagnetic"}, "notes_on_the_results": {"notes": ["Light that passes straight through the layers has indices of 1.464 and 1.470, which differ by 0.006."]}, "run_times": {"this_property": ["HSE06 single point (30 atoms, 12 k-points, spin-polarised): 6.1 min on 16 vCPUs (Intel Xeon).", "HSE06 DFPT permittivity and Born charges with their ground state (30 atoms, 12 k-points, further k-points of its own for the field's response, spin-polarised): 3.4 min on 32 vCPUs (AMD EPYC).", "Together these used 3.4 vCPU-hours."]}}